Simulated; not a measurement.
{"formula": "Sr4As2O", "space_group": "I4/mmm", "property": "point defect", "of": {"defect": "interstitial H"}, "method": {"name": "HSE06 supercell at one k-point, with the atoms held where r²SCAN+rVV10 left them after a search in PBEsol, and corrected for its size", "program": "VASP 6.6.1, with our DFT code for the band gap and the permittivities, and pydefect 0.10.1 for the correction", "known_error": "Hydrogen's levels were 0.09 eV from measured ones on average in eight semiconductors."}, "notes": ["Charges from +1 to −1 were calculated, in a supercell of 56 atoms whose images lie 9.7 Å apart. There, at one mean-value k-point, away from Γ, VASP relaxed eleven defect structures with PBEsol, and then, with r²SCAN+rVV10, the best at each charge that the defect held. A relaxation stops, often at its first step in the second functional, once it is predicted to gain under 4 meV more in the first or 8 meV in the second, and that gain is counted. One that runs out of steps may have up to 50 meV left. The size correction (after Kumagai and Oba) uses a static permittivity of 25 to 44 by axis.", "Only its likeliest places were calculated, so a lower one may have been missed. Only the nearest neighbours are listed, so longer bonds may be left out.", "The remaining notes are on the crystal's structure and ground state.", "The gap in r²SCAN+rVV10 is typically 20 to 30% too narrow, by our tests."], "values": {"host_band_gap_eV": 1.83, "stable_charges": [1, -1], "transition_levels": [{"charges": "+1/-1", "above_valence_band_eV": 0.94, "below_conduction_band_eV": 0.89}]}, "structure": {"cell": {"a": 4.827, "c": 16.284}, "sites": [["Sr", "4c", 0, 0.5, 0], ["Sr", "4e", 0, 0, 0.1731], ["As", "4e", 0, 0, 0.364], ["O", "2a", 0, 0, 0]], "relaxed_in": "r²SCAN+rVV10", "starting_structure": "a calculated one from the Materials Project"}, "ground_state": {"method": "r²SCAN+rVV10", "program": "our DFT code", "energy_above_hull_meV_per_atom": 0, "magnetic_order": "none"}, "notes_on_the_results": {"notes": ["VASP then ran HSE06 on four of the defect's structures and on the perfect cell, with the atoms held. Those are the states that were stable in r²SCAN or might become so, and the hybrid hasn't tested any other charge. The valence-band top is the perfect cell's highest level, moved by r²SCAN's step from its k-point to the true top, and the gap of 1.8 eV is HSE06's by our DFT code.", "As the Fermi level rises through the gap, the defect's charge goes from +1 to −1. (+1/−1) lies 0.94 eV above the valence-band top and 0.89 eV below the conduction-band bottom. It takes more than one electron at once (negative U), and there the charge 0 lies 0.70 eV higher.", "Counting from the valence-band top, the study from r²SCAN+rVV10's energies, in the same gap, has (+1/−1) at 0.87 eV.", "At a charge of +1, it has 1 As at 1.54 Å. At a charge of −1, it has 4 Sr at 2.43 to 2.46 Å."]}, "run_times": {"this_property": ["Our DFT code, r²SCAN single point, 2 runs (7 atoms): 6 s (75 k-points) and 7 s (243 k-points) on 4 vCPUs (AMD EPYC).", "Our DFT code, r²SCAN single point with band energies, 2 runs (7 atoms, 75 k-points): 6 s (bands at 6 k-points) and 13 s (bands at 39 k-points) on 4 vCPUs (AMD EPYC).", "Our DFT code, HSE06 single point with band energies (7 atoms, 75 k-points, bands at 1 k-point): 24 s on 16 vCPUs (AMD EPYC).", "Our DFT code, r²SCAN single point with band energies (7 atoms, 147 k-points, bands at 4 k-points): 8 s on 4 vCPUs (AMD EPYC).", "Our DFT code, r²SCAN DFPT Γ-point phonons, permittivity and Born charges with their ground state (7 atoms, 72 k-points, further k-points of its own for the field's response): 18 s on 16 vCPUs (AMD EPYC).", "Our DFT code, r²SCAN DFPT Γ-point phonons with their ground state (7 atoms, 392 k-points): 32 s on 16 vCPUs (AMD EPYC).", "pydefect, finite-size charge corrections, 17 runs: 2 to 6 s each on 4 vCPUs (AMD EPYC), summing to 51 s.", "Its runs, timed or not, include those on the perfect crystal, and the semilocal search for the defect's structures."]}}